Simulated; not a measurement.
{"formula": "CaSc2O4", "space_group": "Fd-3m", "property": "point defect", "of": {"defect": "Cl on O's site"}, "method": {"name": "r²SCAN supercell at one k-point, searched from several starting structures in PBEsol, relaxed in VASP, given its energies by single points in our DFT code, corrected for its size, and set against HSE06's band edges", "program": "VASP 6.6.1 for the supercells' structures, with our DFT code for their energies, our DFT code for the band edges and the permittivity, and pydefect 0.10.1 for the correction", "known_error": "Twenty donors' levels were 0.15 eV from measured ones on average, but the seven deeper than 0.1 eV were 0.4 off and the worst 1.4; formation energies were 0.5 eV off for Schottky and Frenkel pairs, nearly all in halides, and a like calculation of neutral oxygen vacancies was 0.8 eV off. All those tests but the oxygen vacancies' had VASP's energies for the supercells, and not our DFT code's. The cells weren't relaxed again in our DFT code, which would usually change the energies only slightly."}, "notes": ["Charges from +1 to −1 were calculated, in a supercell of 84 atoms whose images lie 11.1 Å apart. There, at one mean-value k-point, away from Γ, VASP relaxed ten defect structures with PBEsol, and then, with r²SCAN, the best at each charge that the defect held. A relaxation stops, often at its first step in the second functional, once it is predicted to gain under 4 meV more in the first or 8 meV in the second, and that gain is counted. One that runs out of steps may have up to 50 meV left. The size correction (after Kumagai and Oba) uses a static permittivity of 16.3.", "The remaining notes are on the crystal's structure and ground state.", "The gap in r²SCAN is typically 20 to 30% too narrow, by our tests."], "caution": "Some of these results are doubtful; see the notes after them.", "structure": {"origin_choice": 2, "cell": {"a": 9.068}, "sites": [["Ca", "8a", 0.125, 0.125, 0.125], ["Sc", "16d", 0.5, 0.5, 0.5], ["O", "32e", 0.2662, 0.2662, 0.2662]], "relaxed_in": "r²SCAN", "starting_structure": "a calculated one from the Open Quantum Materials Database"}, "values": {"host_band_gap_eV": 5.57, "stable_charges": [1, 0], "further_charges_may_be_stable": true, "transition_levels": [{"charges": "+1/0", "above_valence_band_eV": null, "below_conduction_band_eV": null}], "formation_energy_with_fermi_level_at_valence_band_top_eV": {"+1": -3.42, "0": null}, "formation_energy_with_fermi_level_in_mid_gap_eV": -0.64, "growth_for_these_energies": {"favours_the_defect": "most", "chemical_potentials_from_elements_at_0_K_eV": {"Cl": -4.15, "O": -6.43}, "in_equilibrium_with": ["the phases into which the crystal would decompose, in its place", "elemental Sc", "solid CaO from the Materials Project", "solid Sc₂O₃ from the Materials Project", "solid Ca₄OCl₆ from the Materials Project"]}, "unpaired_electrons": {"+1": 0, "0": 1}}, "ground_state": {"method": "r²SCAN", "program": "our DFT code", "energy_above_hull_meV_per_atom": 25, "magnetic_order": "none"}, "notes_on_the_results": {"notes": ["Aligned by the mean electrostatic potential, HSE06's valence-band top lies 0.70 eV below r²SCAN's, and its conduction-band bottom 0.55 eV above r²SCAN's, whose gap is 4.32 eV with the supercell's settings. Unless it is said below, a deep level stays put while those edges move, so its depth changes by that edge's shift.", "The formation energies and levels are from single points in our DFT code with r²SCAN, at the same k-point, on the structures that VASP relaxed: the perfect cell's and the defect's at a charge of +1, and also as the trapped electron distorts it. The elements' energies are our DFT code's too, as the chemical potentials are. The structures, the spins, the orbitals that decide which states count and the relaxation that follows a capture are VASP's. So are r²SCAN's own gap and band edges above.", "It isn't known whether the defect can turn negative.", "At a charge of +1, it has 3 Sc at 2.59 to 2.63 Å and 1 Ca at 2.67 Å, where O had 3 Sc at 2.13 Å and 1 Ca at 2.22 Å, and lies 0.6 Å off the site, and one Ca atom has moved 1.0 Å away from the defect's site. At a charge of 0 the defect has the localised electron. 34% of its orbital is on one Sc, with 19% in all on two more Sc nearby. The first Sc's 6 bonds to O, of 2.11 to 2.21 Å, lengthen by between 0.02 and 0.11 Å.", "These energies put the crystal 8 meV per atom above its competing phases of other formulas, which is within the functional's error, so it is taken as level with them, which narrows the chemical potentials' range or fixes them.", "The following capture's numbers are only for information, and aren't settled, since the energy of one of its two charges isn't. At a charge of 0 the defect can capture a hole from the valence-band top, which frees 5.25 eV. The atoms then move, by 0.8 amu^½ Å in mass-weighted distance, and give 0.52 eV to phonons, so the emission peaks at 4.73 eV. Of that relaxation, 0.33 eV is the correction for the cell's size, mostly for the ions' polarisation beyond it. The motion and its forces are only those within the cell. By the forces that set off that motion, the phonons' mean energy is 67 meV, and so the Huang–Rhys factor is 7.7. That makes the band 0.44 eV wide at half its height in the cold, and 0.47 eV at 300 K. The two states' parabolas cross 10.9 eV up, which is the classical barrier to capture without light. Any error in HSE06's gap passes into these energies.", "At a charge of −1 the extra electrons spread widely from each of the search's usual starting structures that settled in PBEsol, whose conduction band lies too low. So four distorted starting structures were relaxed again at a k-point where that band lies 0.33 eV higher. None gave a settled structure with those electrons localised in the gap. A DX centre isn't ruled out.", "At a charge of 0 the electron is loosely trapped. In our tests such ones came out up to 1.1 eV deeper than in HSE06, so that charge's energy and levels aren't settled.", "These numbers aren't settled, and are only for information. With the Fermi level at the valence-band top, the formation energy came out at 1.83 eV at a charge of 0. A localised carrier's energy is from an orbital of the distorted cell without it, and moves with its band edge from r²SCAN to HSE06. Counted from the valence-band top, the runs put the level (+1/0) at 5.25 eV.", "Cl₂ and O₂ are taken as no richer than at 1000 K and 1 bar, and all else is at 0 K. With the Fermi level less than 3.42 eV above the valence-band top its energy is below zero, so it would form until it had pushed the Fermi level back. The supercell's shape and volume were held, and the strain around this Cl reaches its images, so the formation energies may be too high or too low.", "Only the nearest neighbours are listed, so longer bonds may be left out. HSE06 often makes so wide a gap too narrow, by a few tenths of an eV or, in the widest, by over 2 eV, so levels may lie further from one edge or both than is given, and one just inside the true gap may be missed. The edges' error also passes into the formation energies of charged states, and of those with a shallow or localised carrier.", "The remaining notes are on the crystal's structure and ground state.", "The crystal lies 25 meV per atom above another structure of this formula, a measured one (COD 1528585) in space group Pnma."]}, "run_times": {"this_property": ["Our DFT code, r²SCAN single point (14 atoms, 4×4×4 k-mesh): 6 s on 4 vCPUs (Intel Xeon).", "Our DFT code, HSE06 single point with band energies (14 atoms, 3×3×3 k-mesh, bands at 1 k-point): 11 s on 16 vCPUs (Intel Xeon).", "Our DFT code, r²SCAN single point with band energies (14 atoms, 5×5×5 k-mesh, bands at 4 k-points): 6 s on 4 vCPUs (Intel Xeon).", "Our DFT code, r²SCAN DFPT Γ-point phonons, permittivity and Born charges with their ground state (14 atoms, 4×4×4 k-mesh, further k-points of its own for the field's response): 21 s on 16 vCPUs (AMD EPYC).", "pydefect, finite-size charge corrections, 16 runs: 2 to 3 s each on 4 vCPUs, summing to 34 s.", "Our DFT code, r²SCAN single point, 3 runs (84 atoms, 1 k-point): from 24 s (charged cell) to 31 s on 4 vCPUs (Intel Xeon), summing to 83 s.", "Our DFT code, r²SCAN single point with band energies (14 atoms, 5×5×5 k-mesh, bands at 16 k-points): 6 s on 4 vCPUs (Intel Xeon).", "Its runs, timed or not, include those on the perfect crystal, and any on an element, but not those behind its hull of competing phases."]}}